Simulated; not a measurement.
{"formula": "Cs5CuP2", "space_group": "P6_3/mmc", "property": "Bader charges", "method": {"name": "r²SCAN+rVV10, with Bader's analysis of the density", "program": "our DFT code", "known_error": "In our tests on over 100 crystals, our DFT code's and VASP's mean charges of an element differed by 0.01 e in the median, and by about 0.3 e at most, in perchlorates, where our DFT code's match a calculation with all the electrons."}, "notes": ["A Bader charge is not an oxidation state: in a salt it's usually smaller, and in an alloy it also counts how the atoms share the space.", "Our own script averages the atoms' charges, and gives any maximum of the density on a bond between two like atoms of a non-metal or metalloid to those atoms."], "caution": "The crystal's structure or ground state is in some doubt; see the notes after the results.", "values": {"mean_charges_e": {"Cs": 0.66, "Cu": -0.17, "P": -1.56}, "mean_basin_volumes_Å3": {"Cs": 39.3, "Cu": 23.4, "P": 42.1}}, "structure": {"cell": {"a": 6.096, "c": 19.053}, "sites": [["Cs", "2c", "1/3", "2/3", 0.25], ["Cs", "4e", 0, 0, 0.1476], ["Cs", "4f", "1/3", "2/3", 0.0496], ["Cu", "2d", "1/3", "2/3", 0.75], ["P", "4f", "1/3", "2/3", 0.6336]], "relaxed_in": "r²SCAN+rVV10", "starting_structure": "a calculated one, made by putting other elements into a structure from the Materials Project or the Crystallography Open Database and relaxing it with the learned potential PET-OMat"}, "ground_state": {"method": "r²SCAN+rVV10", "program": "our DFT code", "energy_above_hull_meV_per_atom": 0, "magnetic_order": "none"}, "notes_on_the_results": {"notes": ["The remaining notes are on the crystal's structure and ground state.", "In r²SCAN+rVV10, a gap as narrow as this crystal's is often half the real one, or less."]}, "run_times": {"this_property": ["Our DFT code, r²SCAN+rVV10 single point with Bader charges (16 atoms, 72 k-points): 59 s on 4 vCPUs (Intel Xeon)."]}}